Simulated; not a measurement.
{"step": "MoONCl* → MoON* + Cl*", "face": "β-Mo₂N(001)", "about": "Part of a network of reactions for the thermal atomic layer deposition of Mo2N on itself. The slab was cut from the crystal at rev-vdW-DF2's lattice (a = 4.244, c = 7.987 Å), and is 10.3 Å thick, with its lowest 67% of atoms held and Mo and N outermost. In rev-vdW-DF2 it had the lowest surface energy of 12 endings with the film's own formula, of 8 low-index faces that aren't polar, each in its smallest cell. In rev-vdW-DF2's tests of this slab with Cl, CO and an adatom, a finer k-mesh than the energies' moved an energy of adsorption by up to 0.03 eV (1.3%), a wider cell (where the site was the same) by 0.01 eV (0.4%), and more held layers by 0.01 eV (0.6%), where the percentages are of those energies' mean size. In rev-vdW-DF2 3.5% of the bulk crystal's phonon modes are imaginary, down to 125i cm⁻¹, so it may distort, though this slab didn't. By that functional's static energies this ending would take up more N wherever the film is stable, so a lone fragment here binds to a face that would probably be partly covered. Vibrations are taken on a rigid slab, so by the reduced mass the stretch of a bond to one of its N, other than H's, can be a quarter or more too low. The film is taken to be this form of the crystal, though it may grow in another, or be amorphous.", "method": "Plane-wave PAW DFT in our DFT code. rev-vdW-DF2 made the structures and vibrations, from starts that learned potentials proposed, and r²SCAN+rVV10, optB88-vdW and RPBE are single points on those structures. optB88-vdW is close kin to rev-vdW-DF2, so their agreement shows little, and RPBE has no dispersion, so it binds large fragments too weakly. A star marks what is adsorbed. Each fragment is alone in its cell on a clean face, where a film that grows is crowded and rough. Energies are electronic, with no zero-point energy unless they say so. The slab is Mo72N36, with its lowest 72 atoms held, in a cell of 1.08 nm² by 27.5 Å, with a dipole correction. Its k-mesh is 2×2 shifted for structures and 3×3 shifted for energies, which are extrapolated from a Gaussian smearing of 0.2 eV. Each energy had a search for lower electronic states. rev-vdW-DF2's also tested for a magnet, and the other methods have spin only where it found one. Wavenumbers are with the slab held still, so by the reduced mass the stretch of a bond to one of its atoms is too low, by up to about half where that atom is much the lighter. Reactants and products are each at their lowest found, and apart, from runs that aren't among those timed here. Atoms count as bonded within 1.22 times the sum of their covalent radii plus 0.1 Å, and hollows of different stacking aren't told apart.", "search": "The learned potential PET-MAD began 18 scans and 40 guesses with the bonds half made, and refined the lowest, which it also tried at 24 other places. Another learned potential climbed from 32 copies of the lowest tops. DFT tried 3 of the lowest paths, and a lower one may exist. Moves between sites and conformers are taken to be faster than the step. One calculator jumped between all these structures, which is the likely cause of any warning on its trajectory's energy.", "known_errors": ["Against 15 barriers of small molecules on Ru, Rh, Ir and NiAl, derived from measurements (three are those of functionals that match molecular beams, one of them RPBE), the mean absolute error was 0.41 eV (46% of the mean size) in rev-vdW-DF2, 0.50 (55%) in r²SCAN+rVV10, 0.35 (39%) in optB88-vdW and 0.16 (18%) in RPBE. On average rev-vdW-DF2 put the 7 from the gas 0.56 eV (77%) too low, the 5 splittings on the surface 0.29 eV (31%) too low and the 3 recombinations 0.28 eV (22%) too high. In rev-vdW-DF2, 29 differences between them of over 0.2 eV (0.87 on average) were 58% off, and 86% had the right sign. So rev-vdW-DF2 missed our pass mark (0.2 eV and 25%, with differences under 50% off and 85% right in sign). RPBE met it. Trends between faces are barely tested. No measured case had a halogen, a precursor or a large ligand, or was on Mo or a silicide.", "In all 26 whole reactions that were checked against tabulated enthalpies (of metal halides, carbonyls and RuO₄), all four methods put the way from the gaseous precursor to the film too far uphill, by a mean 1.6 to 1.9 eV a molecule (47% to 57% of the mean size). Their spread doesn't show this error, and how it's shared among the steps is unknown.", "A random 162 steps were searched again on PET-MAD alone, about three times as hard and from another seed. In rev-vdW-DF2 its top was over 0.1 eV lower (about 14% of a typical barrier) in 24, and that much higher in 11. Only 10 of the lower ones were converged saddles that lead to the products, and those were at most 0.5 eV lower.", "As a test of the program alone, VASP made r²SCAN+rVV10 single points on the same structures for 1099 steps of smaller fragments without spin. Its barriers differed from our DFT code's by a mean 0.004 eV (0.6% of their mean size), and by at most 0.03."], "outcome": "The top is a saddle that was converged on DFT's forces, with a negative curvature along its mode. DFT relaxations from its two sides gave the structures before and after it. Those could stop at 0.05 eV/Å, so either may be a shelf and no true minimum.", "top_above_the_reactants_eV": {"rev-vdW-DF2": 0.54, "r²SCAN+rVV10": 0.58, "optB88-vdW": 0.55, "RPBE": 0.86, "range": "0.32 eV, 51% of their mean size (0.04 eV without RPBE)"}, "reaction_energy_eV": {"rev-vdW-DF2": 0.33, "r²SCAN+rVV10": 0.35, "optB88-vdW": 0.34, "RPBE": 0.63, "range": "0.30 eV, 73% of their mean size (0.02 eV without RPBE)", "signs": "agree"}, "rates": {"about": "By transition-state theory, at kT/h over the highest in free energy of the top and the two sides, with no tunnelling, diffusion or count of equivalent paths. Where two fragments meet, a constant is per site, and is to be multiplied by both coverages. The adsorbate's atoms vibrate harmonically on a rigid slab, with imaginary modes and those under 50 cm⁻¹ raised to that, which understates the entropy of what is loosely bound.", "°C": [200, 300, 400], "forward": {"rev-vdW-DF2_zero_point_change_to_the_top_eV": -0.02, "rev-vdW-DF2_prefactor_over_the_top_at_300_°C_per_s": "2.2e+12", "log10_rate_constant_per_s": {"rev-vdW-DF2": [6.8, 7.8, 8.5], "r²SCAN+rVV10": [6.3, 7.4, 8.2], "optB88-vdW": [6.7, 7.7, 8.4], "RPBE": [3.3, 4.9, 6.0], "range": [3.5, 2.9, 2.5], "range_without_RPBE": [0.5, 0.4, 0.3]}}, "backward": {"rev-vdW-DF2_zero_point_change_to_the_top_eV": -0.01, "rev-vdW-DF2_prefactor_over_the_top_at_300_°C_per_s": "3.2e+12", "log10_rate_constant_per_s": {"rev-vdW-DF2": [10.3, 10.7, 11.0], "r²SCAN+rVV10": [10.1, 10.5, 10.8], "optB88-vdW": [10.4, 10.8, 11.0], "RPBE": [10.1, 10.6, 10.9], "range": [0.3, 0.3, 0.2], "range_without_RPBE": [0.3, 0.3, 0.2]}}}, "in_rev-vdW-DF2": {"apart": {"MoONCl*": "Mo to 4 Mo; N to 2 Mo; O to 1 Mo", "MoON*": "Mo to 4 Mo; N to 2 Mo; O to 1 Mo", "Cl*": "Cl to 2 Mo"}, "along_the_path": {"before": {"eV_against_the_top_on_the_structures_mesh": -0.4, "parting_Mo1–Cl2_Å": 2.41, "bonded": "Mo to 4 Mo; Cl to 1 Mo; N to 2 Mo; O to 1 Mo"}, "top": {"eV_against_the_top_on_the_structures_mesh": 0.0, "parting_Mo1–Cl2_Å": 3.76, "bonded": "Mo to 4 Mo; Cl to 3 Mo; N to 2 Mo; O to 1 Mo"}, "after": {"eV_against_the_top_on_the_structures_mesh": -0.05, "parting_Mo1–Cl2_Å": 4.25, "bonded": "Mo to 4 Mo; Cl to 2 Mo; N to 2 Mo; O to 1 Mo"}}, "at_the_top": {"bonds_to_the_slab_Å": {"Mo1–Mo(s)": [2.51, 2.67, 3.02, 3.29], "Cl2–Mo(s)": [2.5, 2.88, 2.95], "N3–Mo(s)": [2.08, 2.11], "O4–Mo(s)": [2.01]}, "own_bonds_Å": {"Mo1–N3": 1.81, "Mo1–O4": 1.85}, "bader_charge_e": -1.64, "bader_charges_e": {"Mo1": 1.14, "Cl2": -0.62, "N3": -1.17, "O4": -0.99}, "work_function_eV": {"clean": 4.15, "with_it": 4.36}, "d_band_centre_of_the_bonded_atoms_when_clean_eV": -0.3, "largest_move_of_a_slab_atom_Å": 0.27, "wavenumbers_cm-1": "45i 74 118 132 167 220 231 338 418 434 679 772", "structure_Å": "Mo1 0.00 0.00 1.73; Cl2 2.81 2.50 1.69; N3 -1.76 -0.18 1.31; O4 1.05 -1.52 1.82; Mo(s) 0.91 1.30 -0.22; Mo(s) -2.11 -1.55 -0.26; Mo(s) -1.98 1.25 -0.18; Mo(s) 0.83 -1.69 -0.17; Mo(s) 3.83 4.30 -0.31; Mo(s) 3.98 1.45 -0.25"}}, "run_times": ["a search for a fragment's poses with the learned potential PET-MAD (112 atoms): 775 s on 16 vCPUs (AMD EPYC).", "a search for a step's saddles with the learned potential PET-MAD (112 atoms): 937 s on 16 vCPUs (AMD EPYC).", "rev-vdW-DF2 search for a saddle and its ends in our DFT code, with the learned potential PET-MAD choosing the steps, 2 runs (112 atoms): 583 to 1,731 s each on 16 vCPUs (AMD EPYC, Intel Xeon).", "rev-vdW-DF2 relaxation of a slab in our DFT code (108 atoms): 56 s on 16 vCPUs (AMD EPYC).", "rev-vdW-DF2 single point on a slab in our DFT code, with a search for lower electronic states, 3 runs (108 to 112 atoms): 31 to 1,487 s each on 16 vCPUs (AMD EPYC, Intel Xeon).", "r²SCAN+rVV10 single point on a slab in our DFT code, with a search for lower electronic states, 2 runs (108 to 112 atoms): 227 to 293 s each on 16 vCPUs (AMD EPYC).", "optB88-vdW single point on a slab in our DFT code, with a search for lower electronic states, 2 runs (108 to 112 atoms): 56 to 95 s each on 16 vCPUs (AMD EPYC, Intel Xeon).", "RPBE single point on a slab in our DFT code, with a search for lower electronic states, 2 runs (108 to 112 atoms): 51 to 122 s each on 16 vCPUs (AMD EPYC, Intel Xeon).", "searches for saddles and their ends with a learned potential, and not DFT (112 atoms): 21 s on one shared H100.", "rev-vdW-DF2 force constants of an adsorbate by finite differences in our DFT code (112 atoms): 498 s on 16 vCPUs (AMD EPYC)."]}